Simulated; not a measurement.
{"formula": "CeNp5S6", "space_group": "C2/m", "property": "band gap", "method": {"name": "HSE06, without phonons or spin–orbit coupling", "program": "dft", "known_error": "In our tests HSE06 left no gap in two magnets that are measured to have one of about 1 eV or more."}, "notes": ["The calculation keeps the crystal's symmetry, so it could miss a gap that needs orbitals or charges to order, or atoms to pair.", "The remaining notes are on the crystal's structure and ground state.", "r²SCAN leaves the 4f electron of trivalent Ce at the Fermi level, which can make an insulator a metal. A partly filled 4f shell has several states in r²SCAN, and a calculation can end in one that is up to 0.1 eV per atom above the lowest.", "A partly filled 5f shell has several states in r²SCAN, and a calculation can end in one that is up to 0.1 eV per atom above the lowest, with another gap and another ranking of the magnetic orders. In our tests, r²SCAN's volumes for metals with moments on uranium, plutonium or americium ran from 6% too small to 15% too large.", "The ground state's moments on neptunium are the spins alone, without the orbital moments that spin–orbit coupling brings. The real moments on neptunium, and their order, may be quite different, and in many such metals they vanish.", "DFT can miss strong correlation in the 5f bands of neptunium, so the real states at the Fermi level may be quite different.", "r²SCAN can give a metal moments that are too large, or that the real one lacks, and can choose the wrong order."], "caution": "The crystal's structure or ground state is in some doubt; see the notes after the results.", "values": {"band_gap_eV": 0.0}, "structure": {"cell": {"a": 6.96, "b": 11.973, "c": 6.953, "beta": 109.25}, "sites": [["Ce", "2a", 0, 0, 0], ["Np", "2d", 0, 0.5, 0.5], ["Np", "4g", 0, 0.3339, 0], ["Np", "4h", 0, 0.1641, 0.5], ["S", "4i", 0.255, 0, 0.748], ["S", "8j", 0.2474, 0.3312, 0.7467]], "relaxed_in": "r²SCAN", "starting_structure": "a calculated one from the Alexandria database"}, "ground_state": {"method": "r²SCAN", "program": "dft", "energy_above_hull_meV_per_atom": 10, "band_gap_eV": 0.0, "band_gap_with_spin_orbit_eV": 0.0, "magnetic_order": "antiferromagnetic", "kind_of_order_is_decided_in_this_method": false}, "notes_on_the_results": {"notes": ["The remaining notes are on the crystal's structure and ground state.", "The magnetic order is undecided, since the lowest states are too close to rank with confidence."]}, "run_times": {"this_property": ["HSE06 single point with band energies, with its SCF unconverged, 7 runs (24 atoms, 36 k-points, bands at 12 k-points, spin-polarised): 2.4 to 18 min each on 32 vCPUs (AMD EPYC), summing to 76 min.", "HSE06 single point with band energies (24 atoms, 36 k-points, bands at 12 k-points, spin-polarised): 3.3 h on 32 vCPUs (AMD EPYC).", "PBEsol+U single point, 3 runs (24 atoms, 9 k-points, spin-polarised): 4.2 to 6.9 min each on 4 vCPUs (AMD EPYC), summing to 17 min.", "PBEsol+U search for the lowest filling of the orbitals (24 atoms, 9 k-points, spin-polarised, light settings): 16 min on 4 vCPUs (AMD EPYC).", "Together these used 149 vCPU-hours."]}}